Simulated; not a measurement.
{"series": "Single impacts of Cl at 25 eV on a rearranged form of amorphous SiO₂ with F, along the normal", "what_changes": "the aim", "about": "These values are gathered from the members' own records, and the series may have further members that aren't given here. A pair of members is compared in the methods that have both. The methods disagree on it if two put it in opposite orders, each by more than any stated margin, and it's otherwise too close to tell if one is within that margin. Signs are counted likewise. A percentage is null where the mean size is within the margin. Agreement between methods doesn't show that they're right.", "quantities": [{"quantity": "the projectile's greatest depth beneath the host's highest atom, in Å", "methods_and_checks": ["Each value is from one trajectory of a neutral atom into a slab at rest, by Born–Oppenheimer dynamics in VASP in the functional that is named. It hasn't been checked against measurements."], "members": [{"member": "a point 0.1 Å from the highest Si atom", "note": "The run in r²SCAN was stopped early, at 282 fs. Its own record lists a doubt.", "r²SCAN": -0.46}, {"member": "point 1 of an evenly scattered sequence", "note": "Its own record lists a doubt.", "r²SCAN": 1.89}]}, {"quantity": "the greatest kinetic energy of any of the slab's atoms, in eV", "methods_and_checks": ["Each value is from one trajectory of a neutral atom into a slab at rest, by Born–Oppenheimer dynamics in VASP in the functional that is named. It hasn't been checked against measurements."], "members": [{"member": "a point 0.1 Å from the highest Si atom", "note": "The run in r²SCAN was stopped early, at 282 fs. Its own record lists a doubt.", "r²SCAN": 10.36}, {"member": "point 1 of an evenly scattered sequence", "note": "Its own record lists a doubt.", "r²SCAN": 15.01}]}, {"quantity": "the potential energy at the step with the greatest force on the projectile, in eV", "methods_and_checks": ["Single points in VASP on structures from one r²SCAN trajectory for each member, counted from the slab at rest and the projectile far away. All the methods share those structures, and what an impact leaves is partly chance, so their agreement doesn't make a jump between members a trend. No such energy has been checked against a measurement."], "members": [{"member": "a point 0.1 Å from the highest Si atom", "note": "The run in r²SCAN was stopped early, at 282 fs. Its own record lists a doubt.", "r²SCAN": 8.5, "r²SCAN+rVV10": 8.39, "PBEsol": 7.79, "RPBE": 8.74}, {"member": "point 1 of an evenly scattered sequence", "note": "Its own record lists a doubt.", "r²SCAN": 8.63, "r²SCAN+rVV10": 8.49, "PBEsol": 7.92, "RPBE": 8.92}], "agreement": {"margin": 0.2, "all methods": {"on_each_member's_sign": {"agree": 2, "disagree": 0}, "on_each_pair's_order": {"agree": 0, "disagree": 0, "too_close_to_tell": 1}}, "r²SCAN+rVV10 against r²SCAN": {"on_each_member's_sign": {"agree": 2, "disagree": 0}, "on_each_pair's_order": {"agree": 0, "disagree": 0, "too_close_to_tell": 1}, "mean_difference": -0.125, "mean_absolute_difference_as_percent_of_the_mean_size": 1.5, "mean_absolute_difference_in_changes_between_members_as_percent_of_their_mean_size": null}, "PBEsol against r²SCAN": {"on_each_member's_sign": {"agree": 2, "disagree": 0}, "on_each_pair's_order": {"agree": 0, "disagree": 0, "too_close_to_tell": 1}, "mean_difference": -0.71, "mean_absolute_difference_as_percent_of_the_mean_size": 8.3, "mean_absolute_difference_in_changes_between_members_as_percent_of_their_mean_size": null}, "RPBE against r²SCAN": {"on_each_member's_sign": {"agree": 2, "disagree": 0}, "on_each_pair's_order": {"agree": 0, "disagree": 0, "too_close_to_tell": 1}, "mean_difference": 0.265, "mean_absolute_difference_as_percent_of_the_mean_size": 3.1, "mean_absolute_difference_in_changes_between_members_as_percent_of_their_mean_size": null}}}]}